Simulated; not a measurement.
{"formula": "La2NiGa12", "space_group": "P4/nbm", "property": "surface energy and work function", "of": {"face": "(1 0 0)", "termination": "half a plane of Ga, with 2 Ga at 0.39 Å beneath it as cut"}, "method": {"name": "r²SCAN on a slab", "program": "dft"}, "notes": ["The cut leaves half of one plane on each side, and a face that ends in a whole plane can have very different values.", "The cut breaks 29.9 Ga–Ga (2.49 to 3.13 Å), 12.8 La–Ga (3.19 to 3.38 Å) and 4.3 Ni–Ga (2.50 Å) bonds per nm², for the two new faces together.", "The slab is bare and stoichiometric. A learned potential (PET-OMat) chose its cut and starting positions, from which r²SCAN relaxed it."], "caution": "Some of these results are doubtful; see the notes after them.", "structure": {"origin_choice": 2, "cell": {"a": 6.066, "c": 15.443}, "sites": [["La", "4h", 0.75, 0.25, 0.2427], ["Ni", "2c", 0.75, 0.25, 0], ["Ga", "4g", 0.25, 0.25, 0.1795], ["Ga", "4g", 0.25, 0.25, 0.3394], ["Ga", "8m", 0.0003, 0.9997, 0.0823], ["Ga", "8m", 0.0643, 0.9357, 0.5724]], "relaxed_in": "r²SCAN", "starting_structure": "a measured one from the Crystallography Open Database", "slab": {"atoms": 60, "thickness_A": 12.1, "surface_cell": {"a": 6.07, "b": 15.44, "gamma": 90.0}}}, "values": {"surface_energy_J_per_m2": null, "work_function_eV": null}, "ground_state": {"method": "r²SCAN", "program": "dft", "energy_above_hull_meV_per_atom": 2, "magnetic_order": "none"}, "notes_on_the_results": {"notes": ["More than 3.5 Å below the face, neighbouring atoms move 1.3 Å against each other as the slab relaxes, so it may no longer be a piece of this crystal. So its figures are unreliable, and none is given as a value."], "on_the_method": {"known_error": "None applies, since it gives no value."}}, "run_times": {"this_property": ["The learned potential PET-OMat, first guess at the structure, which DFT may not use (30 atoms): 12 s on 4 vCPUs (Intel Xeon).", "The learned potential PET-OMat, screening and relaxations of candidate slabs, 5 runs: from 90 s (at most 112 atoms, 1 face) to 5.1 min (at most 153 atoms, 5 faces) on 16 vCPUs, summing to 14 min.", "r²SCAN relaxation in a fixed cell, 6 runs (cell with vacuum): from 74 s (30 atoms, 36 k-points, 12 steps) to 13 min (90 atoms, 12 k-points, 16 steps) on 16 vCPUs (AMD EPYC), summing to 28 min.", "r²SCAN single point, 9 runs: from 23 s (30 atoms, 405 k-points) to 3.6 min (90 atoms, 27 k-points, cell with vacuum) on 16 vCPUs (AMD EPYC), summing to 16 min.", "Together these used 16 vCPU-hours.", "These runs were for 6 cuts of its faces together."]}}